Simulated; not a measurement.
{"material": "amorphous Si₀.₅Ti₀.₅O₁.₂₂N₀.₅₂ on InGaP₂", "family": "amorphous insulators on silicon, germanium and other cubic channels", "design": {"channel": "InGaP2", "host": "Ti", "guest": "Si", "share": 0.5, "nitrogen": 0.3}, "what": "one periodic stack of amorphous Si₀.₅Ti₀.₅O₁.₂₂N₀.₅₂ and InGaP₂(001), with two interfaces", "formula": "Ga24In24Ti26N30O71P40Si26", "method": "A stack is periodic, with two abrupt interfaces on InGaP₂(001), and has no native oxide, interlayer, hydrogen or fixed charge. Both of the channel's faces end in Ga and In. The insulator has just enough extra anions to take the electrons of the faces' cut bonds. The channel is an unstrained, ordered cell of eight atoms, and not a random alloy. The insulator was melted and quenched between the faces by the learned potential PET-MAD, with every mass set to 25 u, under restraints that keep the channel whole, its back bonds free of anions, the anions apart and the film unpolarised. Then r²SCAN relaxed it for up to about eight steps at one k-point, with the channel's inner planes held, and lined up the two sides by the potentials at their atoms. The insulator's edges are medians over 6 cells of the glass alone, which PET-MAD quenched and r²SCAN relaxed. They are from PBE0 with 1/ε∞ of exact exchange, in one snapshot of PET-MAD's zero-point and 300 K vibrations. The channel's edges are HSE06's at r²SCAN's lattice, with the valence edge raised as spin–orbit coupling raises r²SCAN's. The code is our DFT code, but for the channel's lattice and spin–orbit shift and the glass's ε∞, which are VASP's.", "check_against_measurements": {"summary": "This method failed its check, against internal photoemission from one group on 12 channels and photoemission from seven groups on silicon. Between channels, a change in the insulator's conduction edge over the channel's valence edge was 0.68 eV off (root mean square), where 0.5 was allowed and predicting no change gives 0.70. A change of insulator was 0.69 eV off for electrons, against 0.64, and 0.87 for holes, against 0.92. Without silica, both were about twice as far off as predicting no change. Against internal photoemission, the conduction edges of insulators other than silica lay 0.5 eV too low on silicon, on average, and 0.5 eV too high on germanium. Barriers for holes were 0.7 eV too high on average, and Al₂O₃'s and HfO₂'s on silicon 0.9 to 2.3 eV too high. Nine of the alloy channels weren't compared, SiGe among them. The channel's gap, which the barrier for electrons subtracts, is unchecked, as are the density, the permittivity and the bonds.", "properties": {}}, "caveats": ["The potential feels no long-range field, and it sets where the ions near the interface end up, and so the interface's dipole. Melting eight pairs again in r²SCAN moved their mean barriers by up to 0.7 eV, and the standard errors leave that out.", "A stack has a gap if r²SCAN gives it over 0.3 eV at its one k-point. The others are averaged in, and the mean is unsound if they are the majority.", "By our own rule, a cell is partly crystallised if its cations' strongest Bragg peak is over half a perfect crystal's. Glassy ones have 0.15 to 0.4 of it, and some lie between.", "The hybrid's gaps of these glasses can miss those of real films by about 2 eV either way. Silica's is 9.9 eV against a measured 8.9 (Afanas'ev and Stesmans, 2000)."], "this_stack": {"electron_barrier_ev": 1.057, "hole_barrier_ev": 1.774, "r2scan_gap_at_one_k_point_ev": 1.284}, "mean_of_all_stacks": {"electron_barrier_ev": 1.148, "hole_barrier_ev": 1.683, "percent_with_a_gap": 100.0}, "partly_crystallised": false, "strongest_bragg_peak_of_the_cations": 0.19, "mean_atom_of_the_channel_faces": {"bonds_to_insulator_anions": 2.0, "bonds_to_insulator_cations": 0.125, "bonds_along_the_face": 0.0, "share_with_under_four_bonds": 0.062}, "largest_force_left_ev_angstrom": 0.102, "quench_ps": 13.8, "structure_from_learned_potential": {"lattice_angstrom": [[11.355, 0.0, 0.0], [0.0, 11.355, 0.0], [0.0, 0.0, 31.612]], "sites_fractional": [["Ga", 0.0403, 0.0111, 0.4556], ["In", 0.225, 0.2588, 0.4534], ["Ga", 0.975, 0.5018, 0.439], ["In", 0.1937, 0.7015, 0.4515], ["Ga", 0.5069, 0.056, 0.4506], ["In", 0.753, 0.2663, 0.4346], ["Ga", 0.4984, 0.5673, 0.4687], ["In", 0.7252, 0.737, 0.4468], ["P", 0.1009, 0.372, 0.4016], ["P", 0.3781, 0.151, 0.4043], ["P", 0.1141, 0.869, 0.4064], ["P", 0.3801, 0.6332, 0.4121], ["P", 0.5976, 0.386, 0.4022], ["P", 0.8999, 0.1204, 0.4083], ["P", 0.6016, 0.8907, 0.4084], ["P", 0.8751, 0.6415, 0.3987], ["Ga", 0.9973, 0.2454, 0.3575], ["In", 0.2542, 0.0016, 0.3624], ["Ga", 0.0014, 0.7543, 0.3577], ["In", 0.2516, 0.4971, 0.3613], ["Ga", 0.5058, 0.254, 0.3576], ["In", 0.7517, 0.9996, 0.3617], ["Ga", 0.4961, 0.757, 0.3615], ["In", 0.7441, 0.4977, 0.3588], ["P", 0.1144, 0.125, 0.3143], ["P", 0.3856, 0.375, 0.3143], ["P", 0.1144, 0.625, 0.3143], ["P", 0.3856, 0.875, 0.3143], ["P", 0.6144, 0.125, 0.3143], ["P", 0.8856, 0.375, 0.3143], ["P", 0.6144, 0.625, 0.3143], ["P", 0.8856, 0.875, 0.3143], ["Ga", 0.0, 0.0, 0.2694], ["In", 0.25, 0.25, 0.2694], ["Ga", 0.0, 0.5, 0.2694], ["In", 0.25, 0.75, 0.2694], ["Ga", 0.5, 0.0, 0.2694], ["In", 0.75, 0.25, 0.2694], ["Ga", 0.5, 0.5, 0.2694], ["In", 0.75, 0.75, 0.2694], ["P", 0.1144, 0.375, 0.2245], ["P", 0.3856, 0.125, 0.2245], ["P", 0.1144, 0.875, 0.2245], ["P", 0.3856, 0.625, 0.2245], ["P", 0.6144, 0.375, 0.2245], ["P", 0.8856, 0.125, 0.2245], ["P", 0.6144, 0.875, 0.2245], ["P", 0.8856, 0.625, 0.2245], ["Ga", 0.0, 0.25, 0.1796], ["In", 0.25, 0.0, 0.1796], ["Ga", 0.0, 0.75, 0.1796], ["In", 0.25, 0.5, 0.1796], ["Ga", 0.5, 0.25, 0.1796], ["In", 0.75, 0.0, 0.1796], ["Ga", 0.5, 0.75, 0.1796], ["In", 0.75, 0.5, 0.1796], ["P", 0.1144, 0.125, 0.1347], ["P", 0.3856, 0.375, 0.1347], ["P", 0.1144, 0.625, 0.1347], ["P", 0.3856, 0.875, 0.1347], ["P", 0.6144, 0.125, 0.1347], ["P", 0.8856, 0.375, 0.1347], ["P", 0.6144, 0.625, 0.1347], ["P", 0.8856, 0.875, 0.1347], ["Ga", 0.0125, 0.991, 0.0908], ["In", 0.2595, 0.2374, 0.0882], ["Ga", 0.9988, 0.498, 0.0911], ["In", 0.2548, 0.7496, 0.0899], ["Ga", 0.5048, 0.9978, 0.0886], ["In", 0.7543, 0.2482, 0.0909], ["Ga", 0.5119, 0.4918, 0.0909], ["In", 0.7556, 0.7414, 0.0888], ["P", 0.1187, 0.3744, 0.0495], ["P", 0.3948, 0.1146, 0.0394], ["P", 0.1295, 0.8751, 0.0403], ["P", 0.4101, 0.628, 0.0493], ["P", 0.6298, 0.373, 0.0425], ["P", 0.8963, 0.1184, 0.0512], ["P", 0.6316, 0.8784, 0.0448], ["P", 0.8747, 0.5992, 0.0427], ["Ga", 0.0014, 0.2468, 0.0083], ["In", 0.2988, 0.9591, 0.9893], ["Ga", 0.006, 0.727, 0.0104], ["In", 0.262, 0.5094, 0.0141], ["Ga", 0.5344, 0.234, 0.9985], ["In", 0.7574, 0.02, 0.0019], ["Ga", 0.5309, 0.7417, 0.0022], ["In", 0.7654, 0.456, 0.9821], ["O", 0.3231, 0.2546, 0.6166], ["O", 0.1108, 0.1782, 0.9728], ["O", 0.5228, 0.9336, 0.7569], ["O", 0.5733, 0.5044, 0.7647], ["O", 0.235, 0.674, 0.5271], ["Ti", 0.8821, 0.1835, 0.9221], ["Ti", 0.689, 0.3985, 0.763], ["N", 0.6446, 0.2885, 0.6412], ["O", 0.2853, 0.9246, 0.6856], ["Si", 0.5627, 0.2603, 0.6855], ["N", 0.0712, 0.581, 0.4779], ["O", 0.4038, 0.488, 0.8747], ["N", 0.0351, 0.7808, 0.5548], ["Ti", 0.66, 0.652, 0.9125], ["O", 0.7354, 0.4986, 0.9145], ["O", 0.1049, 0.0629, 0.7266], ["Si", 0.621, 0.0855, 0.9216], ["N", 0.2457, 0.3926, 0.4992], ["Ti", 0.4202, 0.0073, 0.7113], ["O", 0.7104, 0.8126, 0.7321], ["O", 0.1965, 0.06, 0.6233], ["N", 0.1344, 0.2004, 0.7991], ["O", 0.9276, 0.7959, 0.9657], ["Ti", 0.4748, 0.0129, 0.8085], ["N", 0.0317, 0.1841, 0.8923], ["Ti", 0.3747, 0.3911, 0.9216], ["O", 0.5026, 0.7052, 0.7392], ["Ti", 0.1293, 0.9149, 0.702], ["Ti", 0.3479, 0.7714, 0.6506], ["Ti", 0.9921, 0.2561, 0.8361], ["Ti", 0.2041, 0.638, 0.7399], ["N", 0.1851, 0.0822, 0.4721], ["Si", 0.2364, 0.3692, 0.6143], ["O", 0.457, 0.3047, 0.5243], ["O", 0.2385, 0.755, 0.7786], ["Si", 0.1215, 0.8305, 0.7917], ["Si", 0.1468, 0.7376, 0.8789], ["O", 0.4672, 0.9113, 0.8504], ["N", 0.1222, 0.9708, 0.8074], ["O", 0.5819, 0.9208, 0.5634], ["O", 0.479, 0.3455, 0.9608], ["O", 0.852, 0.458, 0.7501], ["O", 0.6914, 0.8345, 0.4986], ["O", 0.878, 0.6414, 0.6152], ["O", 0.0485, 0.9091, 0.6534], ["Si", 0.604, 0.6424, 0.6127], ["O", 0.8498, 0.4169, 0.4661], ["N", 0.615, 0.1539, 0.5567], ["O", 0.9524, 0.9537, 0.4993], ["Ti", 0.9254, 0.3908, 0.6988], ["O", 0.8776, 0.292, 0.969], ["O", 0.7794, 0.4846, 0.6685], ["O", 0.6497, 0.7127, 0.5713], ["Ti", 0.1479, 0.514, 0.5232], ["O", 0.4991, 0.8652, 0.6833], ["N", 0.6577, 0.5728, 0.467], ["O", 0.0028, 0.0113, 0.5782], ["Ti", 0.7381, 0.1864, 0.8349], ["N", 0.8394, 0.2847, 0.8759], ["Ti", 0.1271, 0.5299, 0.9388], ["O", 0.1068, 0.314, 0.6017], ["N", 0.7719, 0.0758, 0.6412], ["N", 0.5089, 0.6959, 0.8966], ["O", 0.7579, 0.7106, 0.8698], ["Si", 0.2981, 0.1261, 0.5976], ["Si", 0.0575, 0.0293, 0.6246], ["N", 0.6459, 0.1386, 0.9705], ["N", 0.9493, 0.4348, 0.8269], ["Si", 0.8684, 0.1157, 0.6782], ["O", 0.6071, 0.1771, 0.4732], ["Ti", 0.873, 0.7799, 0.8384], ["Ti", 0.8657, 0.7718, 0.7462], ["N", 0.8779, 0.6632, 0.7916], ["O", 0.9966, 0.4479, 0.6518], ["Ti", 0.3572, 0.1213, 0.8961], ["Si", 0.8098, 0.6285, 0.6597], ["Si", 0.5708, 0.8234, 0.7261], ["N", 0.0243, 0.4997, 0.5659], ["O", 0.6023, 0.1043, 0.8163], ["O", 0.08, 0.6203, 0.8949], ["O", 0.5142, 0.157, 0.8987], ["O", 0.4789, 0.3799, 0.6871], ["Si", 0.6882, 0.8342, 0.5484], ["Si", 0.7478, 0.486, 0.4957], ["Ti", 0.3642, 0.6201, 0.5726], ["Si", 0.9462, 0.5282, 0.784], ["N", 0.3354, 0.5377, 0.7462], ["O", 0.6503, 0.672, 0.9699], ["Si", 0.7262, 0.4068, 0.6268], ["Ti", 0.803, 0.4279, 0.8583], ["O", 0.0683, 0.759, 0.8342], ["Ti", 0.9341, 0.6351, 0.5616], ["Si", 0.4627, 0.5946, 0.7674], ["O", 0.0723, 0.3815, 0.9345], ["Si", 0.1848, 0.7893, 0.5552], ["N", 0.4576, 0.6583, 0.6221], ["O", 0.8951, 0.0359, 0.9521], ["O", 0.6802, 0.6866, 0.654], ["N", 0.4401, 0.5478, 0.5233], ["O", 0.2525, 0.1364, 0.5493], ["Ti", 0.9782, 0.9033, 0.9295], ["Ti", 0.7334, 0.1862, 0.6047], ["Si", 0.2246, 0.0764, 0.8032], ["O", 0.3299, 0.0955, 0.8386], ["Ti", 0.1487, 0.2211, 0.7402], ["O", 0.596, 0.942, 0.9236], ["Ti", 0.4597, 0.8654, 0.9104], ["O", 0.6807, 0.3663, 0.5146], ["O", 0.0701, 0.5582, 0.7594], ["N", 0.842, 0.3376, 0.6], ["O", 0.4175, 0.0486, 0.5944], ["Si", 0.2671, 0.0373, 0.5129], ["N", 0.8852, 0.1465, 0.8078], ["O", 0.106, 0.6121, 0.9886], ["N", 0.0391, 0.8302, 0.7455], ["O", 0.6458, 0.5062, 0.6034], ["O", 0.3295, 0.0473, 0.7665], ["N", 0.2715, 0.2554, 0.9133], ["O", 0.8205, 0.8701, 0.5645], ["O", 0.2316, 0.9053, 0.5285], ["N", 0.7006, 0.3503, 0.8187], ["Ti", 0.3362, 0.4113, 0.7053], ["Si", 0.9842, 0.3943, 0.6035], ["Ti", 0.9635, 0.0262, 0.7739], ["O", 0.0529, 0.3376, 0.7277], ["O", 0.1271, 0.8454, 0.9116], ["O", 0.2406, 0.4345, 0.6597], ["O", 0.8801, 0.0403, 0.7226], ["O", 0.2935, 0.2743, 0.7289], ["N", 0.2957, 0.4627, 0.577], ["Si", 0.9518, 0.9066, 0.5473], ["O", 0.4453, 0.6392, 0.8153], ["N", 0.4873, 0.1321, 0.691], ["O", 0.8183, 0.573, 0.5276], ["Si", 0.128, 0.2479, 0.9278], ["O", 0.2853, 0.7079, 0.8709], ["O", 0.7388, 0.1033, 0.8917], ["Si", 0.367, 0.4158, 0.5297], ["O", 0.8548, 0.2545, 0.6939], ["O", 0.6418, 0.2809, 0.7296], ["Si", 0.5153, 0.0425, 0.5567], ["O", 0.9957, 0.1294, 0.6529], ["N", 0.2826, 0.5011, 0.9484], ["O", 0.4196, 0.8169, 0.97], ["O", 0.8832, 0.675, 0.6992], ["Si", 0.4088, 0.6281, 0.8645], ["O", 0.2375, 0.7017, 0.6873], ["N", 0.3373, 0.9848, 0.9249], ["O", 0.8648, 0.8953, 0.796], ["N", 0.2682, 0.7678, 0.5994], ["O", 0.9066, 0.8855, 0.8812], ["Si", 0.5908, 0.2544, 0.5181], ["O", 0.4255, 0.0344, 0.5094]]}, "structure_after_r2scan": {"lattice_angstrom": [[11.355, 0.0, 0.0], [0.0, 11.355, 0.0], [0.0, 0.0, 31.612]], "sites_fractional": [["Ga", 0.033, 0.012, 0.455], ["In", 0.2206, 0.2598, 0.4533], ["Ga", 0.9689, 0.5022, 0.4384], ["In", 0.1886, 0.7032, 0.4505], ["Ga", 0.5038, 0.0558, 0.4502], ["In", 0.7481, 0.2679, 0.4354], ["Ga", 0.4908, 0.5748, 0.4707], ["In", 0.718, 0.7381, 0.4477], ["P", 0.0965, 0.3732, 0.4014], ["P", 0.3753, 0.1529, 0.4042], ["P", 0.1087, 0.8699, 0.4058], ["P", 0.3763, 0.637, 0.4122], ["P", 0.5945, 0.3848, 0.4012], ["P", 0.8961, 0.124, 0.4085], ["P", 0.6, 0.8934, 0.4076], ["P", 0.8697, 0.6439, 0.399], ["Ga", 0.9956, 0.245, 0.3572], ["In", 0.2529, 0.0008, 0.3631], ["Ga", 0.9995, 0.7528, 0.3576], ["In", 0.251, 0.4971, 0.362], ["Ga", 0.5046, 0.2522, 0.3572], ["In", 0.7518, 0.0008, 0.3617], ["Ga", 0.4951, 0.7573, 0.3616], ["In", 0.7425, 0.4967, 0.3589], ["P", 0.1144, 0.125, 0.3143], ["P", 0.3856, 0.375, 0.3143], ["P", 0.1144, 0.625, 0.3143], ["P", 0.3856, 0.875, 0.3143], ["P", 0.6144, 0.125, 0.3143], ["P", 0.8856, 0.375, 0.3143], ["P", 0.6144, 0.625, 0.3143], ["P", 0.8856, 0.875, 0.3143], ["Ga", 0.0, 0.0, 0.2694], ["In", 0.25, 0.25, 0.2694], ["Ga", 0.0, 0.5, 0.2694], ["In", 0.25, 0.75, 0.2694], ["Ga", 0.5, 0.0, 0.2694], ["In", 0.75, 0.25, 0.2694], ["Ga", 0.5, 0.5, 0.2694], ["In", 0.75, 0.75, 0.2694], ["P", 0.1144, 0.375, 0.2245], ["P", 0.3856, 0.125, 0.2245], ["P", 0.1144, 0.875, 0.2245], ["P", 0.3856, 0.625, 0.2245], ["P", 0.6144, 0.375, 0.2245], ["P", 0.8856, 0.125, 0.2245], ["P", 0.6144, 0.875, 0.2245], ["P", 0.8856, 0.625, 0.2245], ["Ga", 0.0, 0.25, 0.1796], ["In", 0.25, 0.0, 0.1796], ["Ga", 0.0, 0.75, 0.1796], ["In", 0.25, 0.5, 0.1796], ["Ga", 0.5, 0.25, 0.1796], ["In", 0.75, 0.0, 0.1796], ["Ga", 0.5, 0.75, 0.1796], ["In", 0.75, 0.5, 0.1796], ["P", 0.1144, 0.125, 0.1347], ["P", 0.3856, 0.375, 0.1347], ["P", 0.1144, 0.625, 0.1347], ["P", 0.3856, 0.875, 0.1347], ["P", 0.6144, 0.125, 0.1347], ["P", 0.8856, 0.375, 0.1347], ["P", 0.6144, 0.625, 0.1347], ["P", 0.8856, 0.875, 0.1347], ["Ga", 0.0103, 0.9926, 0.0906], ["In", 0.2569, 0.2387, 0.088], ["Ga", 0.9974, 0.4986, 0.0906], ["In", 0.2533, 0.7503, 0.0896], ["Ga", 0.5025, 0.999, 0.0883], ["In", 0.7522, 0.2499, 0.0906], ["Ga", 0.5099, 0.4932, 0.0906], ["In", 0.7537, 0.7425, 0.0886], ["P", 0.1146, 0.3732, 0.0483], ["P", 0.3902, 0.1145, 0.039], ["P", 0.1249, 0.8753, 0.0403], ["P", 0.4069, 0.6279, 0.0483], ["P", 0.6246, 0.3729, 0.042], ["P", 0.8921, 0.1183, 0.0505], ["P", 0.6279, 0.8786, 0.0444], ["P", 0.8694, 0.5975, 0.0422], ["Ga", 0.9938, 0.2477, 0.0068], ["In", 0.2914, 0.9599, 0.989], ["Ga", 0.9999, 0.7281, 0.0109], ["In", 0.2575, 0.5095, 0.0132], ["Ga", 0.5281, 0.2341, 0.998], ["In", 0.7511, 0.0217, 0.0011], ["Ga", 0.5255, 0.7442, 0.0015], ["In", 0.7554, 0.4569, 0.9816], ["O", 0.3027, 0.2539, 0.6163], ["O", 0.1005, 0.1775, 0.9707], ["O", 0.5123, 0.9364, 0.7565], ["O", 0.5564, 0.5028, 0.7629], ["O", 0.2224, 0.6748, 0.5277], ["Ti", 0.871, 0.1843, 0.9213], ["Ti", 0.6742, 0.3987, 0.7614], ["N", 0.6304, 0.2891, 0.6405], ["O", 0.2787, 0.9293, 0.6805], ["Si", 0.5473, 0.2608, 0.6844], ["N", 0.0655, 0.5842, 0.4762], ["O", 0.3977, 0.4868, 0.8744], ["N", 0.0242, 0.7841, 0.5539], ["Ti", 0.6489, 0.6489, 0.9117], ["O", 0.721, 0.4951, 0.9141], ["O", 0.1028, 0.0497, 0.7232], ["Si", 0.6103, 0.0857, 0.9207], ["N", 0.2345, 0.3957, 0.4986], ["Ti", 0.4088, 0.0071, 0.7097], ["O", 0.7015, 0.8175, 0.7317], ["O", 0.1778, 0.0555, 0.618], ["N", 0.1147, 0.1941, 0.7951], ["O", 0.9193, 0.7959, 0.9662], ["Ti", 0.4606, 0.0147, 0.8076], ["N", 0.0198, 0.1881, 0.8906], ["Ti", 0.3666, 0.3908, 0.9211], ["O", 0.4939, 0.7086, 0.7395], ["Ti", 0.1217, 0.8967, 0.699], ["Ti", 0.3327, 0.7776, 0.6504], ["Ti", 0.9798, 0.256, 0.8345], ["Ti", 0.1867, 0.6406, 0.7391], ["N", 0.1796, 0.0811, 0.4698], ["Si", 0.2197, 0.371, 0.6133], ["O", 0.4472, 0.3107, 0.5217], ["O", 0.2253, 0.7537, 0.7781], ["Si", 0.107, 0.828, 0.791], ["Si", 0.1342, 0.7342, 0.8784], ["O", 0.4517, 0.9157, 0.8502], ["N", 0.1085, 0.9682, 0.8063], ["O", 0.5735, 0.9271, 0.5653], ["O", 0.4692, 0.3464, 0.9608], ["O", 0.8382, 0.456, 0.7491], ["O", 0.6539, 0.8277, 0.4984], ["O", 0.8588, 0.6429, 0.6155], ["O", 0.0346, 0.9055, 0.6518], ["Si", 0.5857, 0.6433, 0.6148], ["O", 0.8435, 0.4192, 0.4664], ["N", 0.6018, 0.1584, 0.5564], ["O", 0.9397, 0.9549, 0.4979], ["Ti", 0.9127, 0.3921, 0.6978], ["O", 0.8669, 0.2916, 0.9681], ["O", 0.7623, 0.4846, 0.6687], ["O", 0.6265, 0.7139, 0.5729], ["Ti", 0.135, 0.5168, 0.5223], ["O", 0.4916, 0.8677, 0.6829], ["N", 0.6491, 0.5713, 0.465], ["O", 0.9756, 0.0115, 0.5783], ["Ti", 0.7243, 0.1869, 0.834], ["N", 0.8257, 0.2848, 0.8747], ["Ti", 0.1165, 0.531, 0.9394], ["O", 0.0893, 0.3195, 0.6003], ["N", 0.7598, 0.0768, 0.6408], ["N", 0.4981, 0.6976, 0.8949], ["O", 0.7493, 0.701, 0.8692], ["Si", 0.2819, 0.1266, 0.5955], ["Si", 0.0398, 0.0269, 0.6236], ["N", 0.6378, 0.1382, 0.9695], ["N", 0.9376, 0.4302, 0.8251], ["Si", 0.8565, 0.118, 0.678], ["O", 0.6, 0.1796, 0.4729], ["Ti", 0.8621, 0.7767, 0.8379], ["Ti", 0.8551, 0.7701, 0.746], ["N", 0.8644, 0.66, 0.7911], ["O", 0.9807, 0.4536, 0.6509], ["Ti", 0.3454, 0.121, 0.8948], ["Si", 0.793, 0.6281, 0.6604], ["Si", 0.5617, 0.8265, 0.7259], ["N", 0.0094, 0.5078, 0.5652], ["O", 0.5856, 0.1085, 0.8159], ["O", 0.0658, 0.6186, 0.8949], ["O", 0.502, 0.1575, 0.8984], ["O", 0.462, 0.3795, 0.6851], ["Si", 0.6674, 0.8309, 0.5481], ["Si", 0.7396, 0.4887, 0.495], ["Ti", 0.3497, 0.6228, 0.5735], ["Si", 0.9325, 0.5256, 0.7828], ["N", 0.3212, 0.544, 0.7426], ["O", 0.642, 0.6711, 0.9688], ["Si", 0.7098, 0.409, 0.6265], ["Ti", 0.7901, 0.427, 0.8575], ["O", 0.0553, 0.7566, 0.8338], ["Ti", 0.9179, 0.643, 0.5625], ["Si", 0.4487, 0.5966, 0.7658], ["O", 0.0623, 0.3827, 0.9345], ["Si", 0.1732, 0.7922, 0.5547], ["N", 0.4391, 0.6595, 0.6244], ["O", 0.8869, 0.0364, 0.9505], ["O", 0.6636, 0.687, 0.6556], ["N", 0.4277, 0.5529, 0.5245], ["O", 0.2433, 0.1405, 0.5465], ["Ti", 0.9682, 0.9014, 0.9292], ["Ti", 0.7211, 0.188, 0.6048], ["Si", 0.2104, 0.074, 0.8013], ["O", 0.3128, 0.0976, 0.8372], ["Ti", 0.1347, 0.2112, 0.7359], ["O", 0.5855, 0.9422, 0.9221], ["Ti", 0.4492, 0.8658, 0.91], ["O", 0.6729, 0.3688, 0.5142], ["O", 0.056, 0.5533, 0.7573], ["N", 0.826, 0.3436, 0.5993], ["O", 0.403, 0.0514, 0.5933], ["Si", 0.2595, 0.0379, 0.5114], ["N", 0.8716, 0.1468, 0.8073], ["O", 0.1006, 0.6143, 0.9889], ["N", 0.0273, 0.8234, 0.7445], ["O", 0.6265, 0.5078, 0.6044], ["O", 0.3172, 0.0442, 0.7654], ["N", 0.2609, 0.2573, 0.9114], ["O", 0.8067, 0.8551, 0.5592], ["O", 0.222, 0.9067, 0.5277], ["N", 0.6892, 0.3507, 0.817], ["Ti", 0.3202, 0.4101, 0.7042], ["Si", 0.9678, 0.4013, 0.6025], ["Ti", 0.9519, 0.0279, 0.7745], ["O", 0.0401, 0.3298, 0.7239], ["O", 0.1161, 0.8433, 0.9105], ["O", 0.2237, 0.4359, 0.659], ["O", 0.8725, 0.0476, 0.7232], ["O", 0.2787, 0.2729, 0.7287], ["N", 0.2819, 0.4639, 0.5764], ["Si", 0.9372, 0.9058, 0.5457], ["O", 0.4291, 0.6367, 0.814], ["N", 0.4721, 0.1329, 0.6888], ["O", 0.8072, 0.5813, 0.5259], ["Si", 0.1176, 0.2497, 0.9263], ["O", 0.2719, 0.7018, 0.8705], ["O", 0.7274, 0.1038, 0.8907], ["Si", 0.3552, 0.4194, 0.5295], ["O", 0.8386, 0.2574, 0.6919], ["O", 0.6258, 0.2811, 0.7285], ["Si", 0.5035, 0.046, 0.5567], ["O", 0.9844, 0.1287, 0.6529], ["N", 0.2739, 0.5021, 0.947], ["O", 0.413, 0.8187, 0.9695], ["O", 0.87, 0.6719, 0.6994], ["Si", 0.3973, 0.6267, 0.8636], ["O", 0.2087, 0.7227, 0.6882], ["N", 0.3251, 0.9856, 0.9241], ["O", 0.8557, 0.8928, 0.7958], ["N", 0.2566, 0.7697, 0.5989], ["O", 0.8932, 0.8797, 0.8817], ["Si", 0.5809, 0.2582, 0.5175], ["O", 0.4173, 0.0341, 0.509]]}, "definitions": "The barrier for holes is the channel's valence edge less the insulator's, and that for electrons is the insulator's conduction edge less the channel's. By our own rule, the glass's valence edge passes over one filled level for every 20 anions, which in oxides usually puts it 0.2 to 0.7 eV under the highest, and with nitrogen can put it further. Its conduction edge passes over up to as many empty levels that are spread over fewer than ten atoms.", "run_times": ["r²SCAN and HSE06 on the channel's crystal in our DFT code (8 atoms): 85 s on 16 vCPUs (Intel Xeon).", "melt, quench and vibrations of the glass with PET-MAD, 6 runs (115 atoms): 1,496 to 3,101 s each on 4 vCPUs (AMD EPYC).", "r²SCAN relaxation of the glass in our DFT code, 6 runs (115 atoms): 349 to 1,073 s each on 16 vCPUs (Intel Xeon).", "levels of the glass in our DFT code, once with HSE06 and twice with dielectric-dependent PBE0, 6 runs (115 atoms): 582 to 804 s each on 16 vCPUs (Intel Xeon).", "melt and quench of the insulator on the channel with PET-MAD, 10 runs (241 atoms): 625 to 1,534 s each on 16 vCPUs (AMD EPYC, Intel Xeon).", "r²SCAN relaxation of the stack in our DFT code, 10 runs (241 atoms): 265 to 491 s each on 16 vCPUs (Intel Xeon)."]}